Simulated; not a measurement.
{"formula": "AlAsO3", "space_group": "R-3", "property": "relaxed structure and formation energy", "method": {"name": "r²SCAN+rVV10", "program": "dft", "known_error": "On layered crystals in our tests, it missed measured formation enthalpies by 0.08 eV per atom and volumes by 1.9% on average. Its competing phases and elements may have used one too. Put on one zero, their energies agreed within 0.13 meV per atom in nine of ten, but about one magnetic run in fifty ended in another state."}, "notes": ["A learned potential took the relaxation's first steps, and DFT finished it. No distortion of lower symmetry was looked for, except any that an order of spins or orbitals brings, so the crystal may be unstable against one.", "The hull is built from a list of measured and predicted phases of these elements, in the same method. Most of those were relaxed by a learned potential and then loosely by DFT, which in a few left the potential's cell as it was.", "The formation energy is relative to fcc Al, grey As and O₂ molecules.", "Our list of phases has no other structure of this formula, so none was compared.", "The gap in r²SCAN+rVV10 is typically 20 to 30% too narrow, by our tests."], "values": {"formation_energy_eV_per_atom": -2.337, "energy_above_hull_meV_per_atom": 1, "cohesive_energy_eV_per_atom": 5.41, "band_gap_eV": 4.22, "gap_is_direct": false, "least_direct_gap_eV": 4.73, "density_g_per_cm3": 4.04, "volume_Å3_per_atom": 12.34, "magnetic_order": "none", "dimensions_of_bonding": 2, "is_polar": false, "nearest_neighbours_Å": {"As–O": 1.81, "Al–O": 1.88}, "neighbours": {"Al": "6 O at 1.88 Å [AlO₆ octahedron, angles 87 to 93°]", "As": "3 O at 1.81 Å [AsO₃ trigonal pyramid]", "O": "1 As at 1.81 Å and 2 Al at 1.88 Å"}, "shortest_distances_of_other_pairs_Å": {"Al–Al": 2.74}, "lowest_mixture_of_other_formulas": [{"formula": "Al4As2O9", "space_group": "Pbam", "share_of_atoms": 0.75, "formation_energy_eV_per_atom": -2.683, "structure_is_by_analogy": true}, {"formula": "As2O3", "space_group": "P2_1/c", "share_of_atoms": 0.25, "formation_energy_eV_per_atom": -1.299, "structure_is_from": "the Materials Project"}], "energy_above_that_mixture_meV_per_atom": 1}, "structure": {"cell": {"a": 4.748, "c": 18.953}, "sites": [["Al", "6c", 0, 0, 0.1668], ["As", "6c", 0, 0, 0.4013], ["O", "18f", 0.0004, 0.3375, 0.5548]], "relaxed_in": "r²SCAN+rVV10", "before_relaxation": {"source": "a calculated one from the Alexandria database", "space_group": "R-3", "cell": {"a": 4.828, "c": 20.633}, "sites": [["Al", "6c", 0, 0, 0.1667], ["As", "6c", 0, 0, 0.4088], ["O", "18f", 0.0001, 0.3397, 0.5509]]}}, "notes_on_the_results": {"notes": ["Through its 6 O, Al shares edges with 3 Al, and corners with 6 As. Through its 3 O, As shares corners with 6 Al.", "The strongest bonds, judged by their lengths, form layers, and the shortest contact between those is As–O at 3.75 Å.", "No moments survive from a start with parallel spins.", "The band gap is indirect, from Γ to a point near k = (0.31, 0.26, 0.46). The least direct gap lies at a point near k = (0.3, 0.3, 0.6). Here k is in the reciprocal axes of the conventional cell."]}, "run_times": {"relaxation_and_ground_state": ["The learned potential PET-MAD, first guess at the structure, which DFT may not use (10 atoms): 14 s on 4 vCPUs (Intel Xeon).", "r²SCAN+rVV10 single point (10 atoms, 81 k-points, spin-polarised): 8 s on 4 vCPUs (AMD EPYC).", "r²SCAN+rVV10 relaxation, 2 runs (10 atoms, 81 k-points): 6 s (2 steps) and 13 s (8 steps) on 4 vCPUs (AMD EPYC).", "r²SCAN+rVV10 relaxation (10 atoms, 320 k-points, 2 steps): 5 s on 16 vCPUs (AMD EPYC).", "r²SCAN+rVV10 single point with band energies, 3 runs (10 atoms, 81 k-points): from 6 s (bands at 15 k-points) to 10 s (bands at 99 k-points) on 4 vCPUs (AMD EPYC), summing to 23 s.", "Together these used 5.6 vCPU-minutes."]}}